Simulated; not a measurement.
{"formula": "VS2", "space_group": "C2/m", "property": "electric field gradients and quadrupole couplings", "method": {"name": "r²SCAN+rVV10", "program": "dft", "known_error": "In our tests on 74 crystals, none a known magnet or with a U, 83 quadrupole couplings lay typically 10% from the measured ones, but small ones can be far off, and in four salts with nearly degenerate d orbitals Fe's Mössbauer splittings were mostly 1.6 to 3 times too large."}, "notes": ["The gradients are for atoms at rest. Vzz is the tensor's principal value of largest size. A coupling is the size of eQVzz/h, for the isotope's tabulated quadrupole moment Q (Stone, IAEA, INDC(NDS)-0833, 2021). A site's number counts its element's sites in the structure's order.", "The gradients are those of the magnetic state, whose order, uneven filling of the orbitals or slight distortion can give a site a gradient or an asymmetry that the structure's symmetry forbids. Where it makes a site's atoms differ, the largest is given. An NQR line leaves out the hyperfine field of that order, which would split it.", "The remaining notes are on the crystal's structure and ground state.", "r²SCAN+rVV10 can give a metal moments that are too large, or that the real one lacks, and can choose the wrong order."], "caution": "Some of these results are doubtful; see the notes after them.", "structure": {"cell": {"a": 12.029, "b": 3.243, "c": 5.632, "beta": 99}, "sites": [["V", "4i", 0.2498, 0, 0.2434], ["S", "4i", 0.1282, 0, 0.8761], ["S", "4i", 0.3685, 0, 0.6226]], "relaxed_in": "r²SCAN+rVV10", "starting_structure": "a calculated one from the Materials Project"}, "values": {"sites": {"V": {"Vzz_1e21_V_per_m2": -5.14, "asymmetry": 0.02, "Vzz_axis": "at 51° to its shortest bond (to S)", "isotope": "51V", "quadrupole_coupling_size_MHz": 6.47, "highest_NQR_line_MHz": 1.39}, "S1": {"Vzz_1e21_V_per_m2": -4.2, "asymmetry": 0.05, "isotope": "33S", "quadrupole_coupling_size_MHz": 7.05, "highest_NQR_line_MHz": 3.52}, "S2": {"Vzz_1e21_V_per_m2": -4.21, "asymmetry": 0.05, "isotope": "33S", "quadrupole_coupling_size_MHz": 7.06, "highest_NQR_line_MHz": 3.53}}}, "ground_state": {"method": "r²SCAN+rVV10", "program": "dft", "energy_above_hull_meV_per_atom": 34, "magnetic_order": "ferromagnetic", "kind_of_order_is_decided_in_this_method": false}, "notes_on_the_results": {"notes": ["By Löwdin's projections, V's d orbitals hold 3.73 electrons, and dxy + dx²−y² − (dxz + dyz)/2 − dz² is −0.18, with z along the axis of Vzz. These counts move charge from anions to cations, so they compare only between sites with like neighbours, and to about 0.03 electron. A positive imbalance makes Vzz more positive, but uneven p orbitals, which aren't counted, often outweigh it.", "At S1 and S2, a coarser mesh of k-points may change the gradient by up to a quarter, or by 0.04 × 10²¹ V/m² where it is small.", "The remaining notes are on the crystal's structure and ground state.", "The crystal's relaxation began in space group R-3m with 3 atoms in the primitive cell, and didn't keep that symmetry.", "Another structure of this formula, one from the Materials Project in space group P6_3/mmc, lies 20 meV per atom below the crystal.", "The ground state's bands, in r²SCAN+rVV10, touch or overlap only slightly, and that functional can close a real gap."]}, "run_times": {"this_property": ["r²SCAN+rVV10 single point with electric field gradients, 2 runs (12 atoms, spin-polarised): 43 s (450 k-points) and 62 s (882 k-points) on 16 vCPUs (AMD EPYC).", "r²SCAN+rVV10 single point (12 atoms, 1,200 k-points, spin-polarised): 92 s on 16 vCPUs (AMD EPYC).", "Together these used 53 vCPU-minutes."]}}